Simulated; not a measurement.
{"step": "CH3OH* → CH3* + OH*", "covered_by": "CO*, 12 in the cell, or 8.9 a nm²", "face": "Ru(10-15)", "about": "Part of a network of reactions for the thermal atomic layer deposition of Ru on itself. The slab was cut from the crystal at rev-vdW-DF2's lattice (a = 2.711, c = 4.276 Å), and is 7.2 Å thick, with its lowest 50% of atoms held. It has narrow (0001) terraces, between steps of both close-packed sorts. In rev-vdW-DF2's tests of this slab with Cl, CO and an adatom, a finer k-mesh than the energies' moved an energy of adsorption by up to 0.01 eV (0.6%), a wider cell (where the site was the same) by 0.01 eV (0.6%), and more held layers by 0.13 eV (7.0%), where the percentages are of those energies' mean size.", "method": "Plane-wave PAW DFT in our DFT code. rev-vdW-DF2 made the structures and vibrations, from starts that learned potentials proposed, and r²SCAN+rVV10, optB88-vdW and RPBE are single points on those structures. optB88-vdW is close kin to rev-vdW-DF2, so their agreement shows little. RPBE has no dispersion, so it binds large fragments too weakly, to the slab and to each other. A star marks what is adsorbed. Energies are electronic, with no zero-point energy unless they say so. PET-MAD ran with D3 dispersion. The slab is Ru80, with its lowest 40 atoms held, in a cell of 1.35 nm² by 25 Å, with a dipole correction. Its k-mesh is 2×2 shifted for structures and 3×3 for energies, which are extrapolated from a Gaussian smearing of 0.2 eV. Each energy had a search for lower electronic states. rev-vdW-DF2's also tested for a magnet, and the other methods have spin only where it found one. In a bond or a structure the slab's atoms are marked (s) and the layer's (l), and z is from the slab's highest atom under the layer alone. Atoms count as bonded within 1.22 times the sum of their covalent radii plus 0.1 Å, and hollows of different stacking aren't told apart. Wavenumbers are with the slab held still, so by the reduced mass the stretch of a bond to one of its atoms is too low, by up to about half where that atom is much the lighter. The layer is held still too, so the stretch of a heavy atom's bond to one of its light atoms can be several times too low. The layer's copies are spectators, and whatever the equation names is added to them. Every structure has that same count, which stay whole on the slab but are arranged anew, and its energy is taken against the layer alone, as its own search arranged it, which needn't be the lowest way. What is added can squeeze the spectators into the rest of a small cell, which can cost more than on a wide face at this coverage. Only a metal atom that is added, bare or in a complex, may bond to spectators, and not if one of its ligands is their like. Any other bond to one counts as another species, and so as another step. Whether such a layer would form, or last at a process's temperature, isn't tested here. Each reactant and product is at its lowest found, in a cell of its own with the whole layer.", "the_layer_alone_in_rev-vdW-DF2": {"copies_by_their_bonds": {"C to 2 Ru": 8, "C to 1 Ru": 4}}, "search": "The learned potential PET-MAD began 18 scans and 40 guesses with the bonds half made, tried tops in 112 further arrangements of the spectators, and refined the lowest. A further search put DFT's top on the clean face among the spectators. DFT tried only the lowest few paths, and a lower one may exist. Moves between sites, of the spectators too, are taken to be faster than the step.", "known_errors": ["Against 15 barriers of small molecules on Ru, Rh, Ir and NiAl, derived from measurements (three are those of functionals that match molecular beams, one of them RPBE), the mean absolute error was 0.41 eV (46% of the mean size) in rev-vdW-DF2, 0.50 (55%) in r²SCAN+rVV10, 0.35 (39%) in optB88-vdW and 0.16 (18%) in RPBE. On average rev-vdW-DF2 put the 7 from the gas 0.56 eV (77%) too low, the 5 splittings on the surface 0.29 eV (31%) too low and the 3 recombinations 0.28 eV (22%) too high. In rev-vdW-DF2, 29 differences between them of over 0.2 eV (0.87 on average) were 58% off, and 86% had the right sign. So rev-vdW-DF2 missed our pass mark (0.2 eV and 25%, with differences under 50% off and 85% right in sign). RPBE met it. Trends between faces are barely tested. No measured case had a halogen, a precursor or a large ligand, or was on Mo or a silicide.", "That check is of clean faces. Among spectators only two values were checked, water's binding among O on Ru and CO's barrier to burning among O on Rh (with 0.44 of a layer, against the measured 0.5), and the mean absolute error was 0.18 eV (20% of the mean size) in rev-vdW-DF2, 0.33 (37%) in r²SCAN+rVV10, 0.18 (21%) in optB88-vdW and 0.27 (30%) in RPBE. These are too few for a pass.", "A lower arrangement may exist. A fragment that is no step's reactant has seldom had such a start.", "Of 161 random states and tops on covered faces, a search twice as long from another seed found one lower by over 0.1 eV for 29 (18%), by 1.12 eV at most, and only a higher one for 25. It found one for 1 of the 2 that had none.", "In 14 random cases with no spin in the narrower cells, VASP's r²SCAN+rVV10 gave the saddles' heights over their two ends within 0.008 eV of this program's on average (1.0% of their mean size), and 0.04 eV at worst."], "outcome": "The top is a saddle that was converged on DFT's forces, with a negative curvature along its mode. DFT relaxations from its two sides gave the structures before and after it. Those could stop at 0.05 eV/Å, so either may be a shelf and no true minimum.", "top_above_the_reactants_eV": {"covered": {"rev-vdW-DF2": 1.6, "r²SCAN+rVV10": 1.7, "optB88-vdW": 1.5, "RPBE": 1.62, "range": "0.20 eV, 12% of their mean size (0.20 eV without RPBE)"}, "clean": {"rev-vdW-DF2": 1.18, "r²SCAN+rVV10": 1.24, "optB88-vdW": 1.22, "RPBE": 1.31}}, "top_above_the_free_molecule_eV": {"covered": {"rev-vdW-DF2": 0.65, "r²SCAN+rVV10": 0.47, "optB88-vdW": 0.55, "RPBE": 1.89, "range": "1.42 eV, 160% of their mean size (0.18 eV without RPBE)", "signs": "agree"}, "clean": {"rev-vdW-DF2": 0.16, "r²SCAN+rVV10": 0.04, "optB88-vdW": 0.18, "RPBE": 0.9}}, "top_above_the_products_eV": {"covered": {"rev-vdW-DF2": 2.11, "r²SCAN+rVV10": 2.46, "optB88-vdW": 1.79, "RPBE": 1.47, "range": "0.99 eV, 51% of their mean size (0.67 eV without RPBE)"}, "clean": {"rev-vdW-DF2": 2.53, "r²SCAN+rVV10": 2.73, "optB88-vdW": 2.53, "RPBE": 2.58}}, "reaction_energy_eV": {"covered": {"rev-vdW-DF2": -0.51, "r²SCAN+rVV10": -0.76, "optB88-vdW": -0.29, "RPBE": 0.15, "range": "0.91 eV, 213% of their mean size (0.47 eV without RPBE)", "signs": "differ, but only by RPBE's"}, "clean": {"rev-vdW-DF2": -1.35, "r²SCAN+rVV10": -1.49, "optB88-vdW": -1.31, "RPBE": -1.27}}, "rise_of_the_top_from_the_clean_face_eV": {"rev-vdW-DF2": 0.49, "r²SCAN+rVV10": 0.43, "optB88-vdW": 0.38, "RPBE": 0.99, "range": "0.61 eV, 107% of their mean size (0.11 eV without RPBE)", "signs": "agree"}, "rates": {"about": "By transition-state theory, at kT/h over the highest in free energy of the top and the two sides, with no tunnelling, diffusion or count of equivalent paths. Where two fragments meet, a constant is per site, and is to be multiplied by both coverages. The adsorbate's atoms vibrate harmonically on a rigid slab, with imaginary modes and those under 50 cm⁻¹ raised to that, which understates the entropy of what is loosely bound. They leave out the layer's own vibrations and the entropy of its arrangements.", "°C": [200, 300, 400], "forward": {"rev-vdW-DF2_zero_point_change_to_the_top_eV": -0.14, "rev-vdW-DF2_prefactor_over_the_top_at_300_°C_per_s": "1.6e+13", "log10_rate_constant_per_s": {"rev-vdW-DF2": [-2.5, 0.3, 2.3], "r²SCAN+rVV10": [-3.5, -0.5, 1.6], "optB88-vdW": [-1.4, 1.2, 3.1], "RPBE": [-2.7, 0.2, 2.2], "range": [2.1, 1.7, 1.5], "range_without_RPBE": [2.1, 1.7, 1.5]}}, "backward": {"rev-vdW-DF2_zero_point_change_to_the_top_eV": 0.01, "rev-vdW-DF2_prefactor_over_the_top_at_300_°C_per_s": "2.4e+13", "log10_rate_constant_per_s": {"rev-vdW-DF2": [-9.3, -5.3, -2.5], "r²SCAN+rVV10": [-12.9, -8.3, -5.0], "optB88-vdW": [-5.8, -2.4, 0.0], "RPBE": [-2.5, 0.3, 2.3], "range": [10.4, 8.6, 7.3], "range_without_RPBE": [7.1, 5.9, 5.0]}}, "from_the_gas": {"about": "Of an ideal gas that is trapped at every collision, and then either leaves or takes this step, on 15 sites a nm². It assumes a free way to where the path begins, which may be a ready hole in the layer, so the real chance may be orders of magnitude lower.", "collisions_per_site_and_s_at_10_Pa": [14000.0, 13000.0, 12000.0], "log10_chance_per_collision_if_the_way_in_is_free": {"rev-vdW-DF2": [-10.6, -9.3, -8.4], "r²SCAN+rVV10": [-8.7, -7.8, -7.1], "optB88-vdW": [-9.6, -8.5, -7.7], "RPBE": [-23.8, -20.2, -17.7], "range": [15.1, 12.4, 10.6], "range_without_RPBE": [1.9, 1.5, 1.3]}}}, "in_rev-vdW-DF2": {"apart": {"CH3OH*": "O to 2 Ru", "CH3*": "C to 2 Ru; H to 1 Ru", "OH*": "O to 2 Ru"}, "along_the_path": {"before": {"eV_against_the_top_on_the_structures_mesh": -1.58, "parting_C1–O5_Å": 1.47, "bonded": "O to 2 Ru"}, "top": {"eV_against_the_top_on_the_structures_mesh": 0.0, "parting_C1–O5_Å": 2.09, "bonded": "O to 2 Ru"}, "after": {"eV_against_the_top_on_the_structures_mesh": -1.82, "parting_C1–O5_Å": 2.92, "bonded": "C to 3 Ru; O to 2 Ru"}}, "at_the_top": {"bonds_to_the_slab_Å": {"O5–Ru(s)": [2.08, 2.11]}, "own_bonds_Å": {"C1–H2": 1.09, "C1–H3": 1.09, "C1–H4": 1.09, "O5–H6": 0.99}, "bader_charge_e": -0.03, "bader_charges_e": {"C1": 0.04, "H2": 0.11, "H3": 0.11, "H4": 0.09, "O5": -0.97, "H6": 0.6}, "work_function_eV": {"the_layer_alone": 6.73, "with_it": 6.19}, "wavenumbers_cm-1": "500i 116 149 173 186 286 424 591 665 743 850 1073 1352 1375 3019 3174 3207 3443", "to_the_nearest_spectators_Å": ["H6–O(l) 2.07", "H3–O(l) 2.50", "O5–C(l) 2.87"], "structure_Å": "C1 0.00 0.00 2.29; H2 -0.60 0.00 3.20; H3 0.72 -0.80 2.17; H4 0.26 0.98 1.89; O5 -1.48 -1.23 1.48; H6 -2.28 -1.23 2.05; Ru(s) -1.46 0.19 -0.08; Ru(s) -1.29 -2.47 -0.17; O(l) -4.33 -1.50 1.91; O(l) 1.51 -3.17 2.10; C(l) -1.67 -4.09 1.39"}}, "notes": ["In RPBE the reactant lies above the free molecule at this structure, so barriers and rates from that state mean little there."], "run_times": ["a search for a fragment's layers with the learned potential PET-MAD (136 atoms): 5,752 s on 16 vCPUs (AMD EPYC).", "anneals by molecular dynamics, and relaxations with a learned potential, and not DFT (104 atoms): 30 s on one shared H100.", "relaxations with a learned potential, and not DFT (104 atoms): 5 s on one shared H100.", "rev-vdW-DF2 relaxation of a slab in our DFT code, 5 runs (104 atoms): 330 to 638 s each on 16 vCPUs (AMD EPYC, Intel Xeon).", "rev-vdW-DF2 single point on a slab in our DFT code, with a search for lower electronic states, 3 runs (104 to 110 atoms): 109 to 602 s each on 16 vCPUs (AMD EPYC, Intel Xeon).", "a search for a fragment's poses with the learned potential PET-MAD (86 atoms): 232 s on 16 vCPUs (AMD EPYC).", "a search for a step's saddles with the learned potential PET-MAD, 3 runs (86 to 110 atoms): 1,250 to 1,831 s each on 16 vCPUs (AMD EPYC, Intel Xeon).", "a search for a fragment's poses among spectators with the learned potential PET-MAD (110 atoms): 612 s on 16 vCPUs (Intel Xeon).", "rev-vdW-DF2 search for a saddle and its ends in our DFT code, with the learned potential PET-MAD choosing the steps, 2 runs (110 atoms): 1,032 to 1,948 s each on 16 vCPUs (AMD EPYC).", "r²SCAN+rVV10 single point on a slab in our DFT code, with a search for lower electronic states, 2 runs (104 to 110 atoms): 351 to 383 s each on 16 vCPUs (AMD EPYC, Intel Xeon).", "optB88-vdW single point on a slab in our DFT code, with a search for lower electronic states, 2 runs (104 to 110 atoms): 145 to 167 s each on 16 vCPUs (AMD EPYC, Intel Xeon).", "RPBE single point on a slab in our DFT code, with a search for lower electronic states, 2 runs (104 to 110 atoms): 69 to 140 s each on 16 vCPUs (AMD EPYC, Intel Xeon).", "rev-vdW-DF2 force constants of an adsorbate by finite differences in our DFT code (110 atoms): 773 s on 16 vCPUs (AMD EPYC)."]}